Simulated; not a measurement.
{"material": "amorphous Lu₀.₆La₀.₄O₁.₅ on 4H-SiC", "family": "amorphous insulators on GaN and silicon carbide", "design": {"channel": "4H-SiC", "host": "Lu", "guest": "La", "share": 0.4, "nitrogen": 0}, "what": "one periodic stack of partly crystallised Lu₀.₆La₀.₄O₁.₅ and 4H-SiC(0001), with two interfaces", "formula": "La14Lu22C120H24O66Si120", "method": "Quenched from the melt with the learned potential PET-MAD, and partly relaxed in r²SCAN with the channel's inner planes held. The barriers use this stack's line-up, HSE06 edges for the channel, and dielectric-dependent PBE0 edges for the vibrating glass. The channel is two mirrored halves, whose backs are capped with hydrogen and face each other across a gap.", "check_against_measurements": {"summary": "Barriers for holes were compared with 18 photoemission values from three groups, mostly of simple oxides on GaN. A change of insulator within one group's values was 0.63 eV off, against 1.03 eV for predicting no change, but among the metal oxides alone it was hardly better than predicting no change. Barriers for electrons failed the same check (1.6 eV off, no better than no change), and oxynitrides, the interface's own dipole and the other properties are unchecked.", "properties": {"barrier for holes": {"bar": "missed, with an error in a change of 0.63 eV, where 0.5 was allowed and predicting no change gives 1.03", "least_change_taken_as_resolved": "0.65 eV"}}, "failed": {"barrier for electrons": "an error in a change of 1.63 eV, against a bar of 0.50 and 1.60 for predicting no change"}}, "known_limit": "Against 12 measured cases on GaN and SiC, ten of this method's conduction edges were within about 0.8 eV, as often high as low. MgO's was about 3 eV too low, and that of an oxide of Al and Ti 1.5 eV too high. So a change in the barrier for electrons between insulators was no better than predicting none.", "caveats": ["By our own rule, a cell is partly crystallised if its cations' strongest Bragg peak is over half a perfect crystal's. Glassy ones have 0.15 to 0.4 of it, and some lie between.", "The hybrid's gaps of these glasses can miss those of real films by about 2 eV either way. Silica's is 9.9 eV against a measured 8.9 (Afanas'ev and Stesmans, 2000), and MgO's barriers on GaN are 2.3 eV for holes and 0.1 for electrons, against a measured 1.2 and 2.8 (Supardan and colleagues, 2019)."], "caution": "Some of these results are doubtful; see the notes after them.", "quench_ps": 14.1, "partly_crystallised": true, "strongest_bragg_peak_of_the_cations": 0.678, "barriers_ev": {"electrons": 0.099, "holes": 2.07}, "r2scan_gap_at_one_k_point_ev": 1.326, "largest_force_left_ev_angstrom": 0.096, "structure_from_learned_potential": {"lattice_angstrom": [[9.228, 5.328, 0.0], [-9.228, 5.328, 0.0], [0.0, 0.0, 45.211]], "sites_fractional": [["Si", 0.9969, 0.5004, 0.6067], ["Si", 0.1565, 0.8285, 0.6065], ["Si", 0.0003, 0.0009, 0.6053], ["Si", 0.166, 0.3356, 0.6056], ["Si", 0.3334, 0.6697, 0.6075], ["Si", 0.3339, 0.1702, 0.6076], ["Si", 0.498, 0.5051, 0.6057], ["Si", 0.6657, 0.8361, 0.605], ["Si", 0.5031, 0.0047, 0.6081], ["Si", 0.6657, 0.3386, 0.6075], ["Si", 0.8277, 0.6698, 0.6072], ["Si", 0.8335, 0.1666, 0.6056], ["C", 0.1653, 0.6664, 0.5929], ["C", 0.3311, 0.9999, 0.5947], ["C", 0.1677, 0.1683, 0.5925], ["C", 0.3317, 0.5032, 0.5922], ["C", 0.4987, 0.8368, 0.5929], ["C", 0.499, 0.3361, 0.5931], ["C", 0.6639, 0.669, 0.5917], ["C", 0.8337, 0.0012, 0.5916], ["C", 0.6671, 0.1711, 0.5932], ["C", 0.8315, 0.5032, 0.5931], ["C", 0.9954, 0.8333, 0.5919], ["C", 0.9985, 0.3346, 0.5924], ["Si", 0.1665, 0.6664, 0.5508], ["Si", 0.333, 0.9999, 0.5514], ["Si", 0.1672, 0.1669, 0.5506], ["Si", 0.3331, 0.5009, 0.5505], ["Si", 0.4993, 0.8339, 0.5508], ["Si", 0.4998, 0.3336, 0.5508], ["Si", 0.6664, 0.667, 0.5503], ["Si", 0.8335, 0.0001, 0.5501], ["Si", 0.6665, 0.1676, 0.5509], ["Si", 0.8329, 0.5005, 0.5509], ["Si", 0.999, 0.833, 0.5504], ["Si", 0.9996, 0.3337, 0.5505], ["C", 0.1667, 0.5, 0.5367], ["C", 0.3333, 0.8333, 0.5367], ["C", 0.1667, 1.0, 0.5367], ["C", 0.3333, 0.3333, 0.5367], ["C", 0.5, 0.6667, 0.5367], ["C", 0.5, 0.1667, 0.5367], ["C", 0.6667, 0.5, 0.5367], ["C", 0.8333, 0.8333, 0.5367], ["C", 0.6667, 1.0, 0.5367], ["C", 0.8333, 0.3333, 0.5367], ["C", 0.0, 0.6667, 0.5367], ["C", 0.0, 0.1667, 0.5367], ["Si", 0.1667, 0.5, 0.4948], ["Si", 0.3333, 0.8333, 0.4948], ["Si", 0.1667, 1.0, 0.4948], ["Si", 0.3333, 0.3333, 0.4948], ["Si", 0.5, 0.6667, 0.4948], ["Si", 0.5, 0.1667, 0.4948], ["Si", 0.6667, 0.5, 0.4948], ["Si", 0.8333, 0.8333, 0.4948], ["Si", 0.6667, 1.0, 0.4948], ["Si", 0.8333, 0.3333, 0.4948], ["Si", 0.0, 0.6667, 0.4948], ["Si", 0.0, 0.1667, 0.4948], ["C", 0.1667, 0.6667, 0.4808], ["C", 0.3333, 0.0, 0.4808], ["C", 0.1667, 0.1667, 0.4808], ["C", 0.3333, 0.5, 0.4808], ["C", 0.5, 0.8333, 0.4808], ["C", 0.5, 0.3333, 0.4808], ["C", 0.6667, 0.6667, 0.4808], ["C", 0.8333, 0.0, 0.4808], ["C", 0.6667, 0.1667, 0.4808], ["C", 0.8333, 0.5, 0.4808], ["C", 0.0, 0.8333, 0.4808], ["C", 0.0, 0.3333, 0.4808], ["Si", 0.1667, 0.6667, 0.4391], ["Si", 0.3333, 0.0, 0.4391], ["Si", 0.1667, 0.1667, 0.4391], ["Si", 0.3333, 0.5, 0.4391], ["Si", 0.5, 0.8333, 0.4391], ["Si", 0.5, 0.3333, 0.4391], ["Si", 0.6667, 0.6667, 0.4391], ["Si", 0.8333, 0.0, 0.4391], ["Si", 0.6667, 0.1667, 0.4391], ["Si", 0.8333, 0.5, 0.4391], ["Si", 0.0, 0.8333, 0.4391], ["Si", 0.0, 0.3333, 0.4391], ["C", 1.0, 0.5, 0.4253], ["C", 0.1667, 0.8333, 0.4253], ["C", 0.0, 0.0, 0.4253], ["C", 0.1667, 0.3333, 0.4253], ["C", 0.3333, 0.6667, 0.4253], ["C", 0.3333, 0.1667, 0.4253], ["C", 0.5, 0.5, 0.4253], ["C", 0.6667, 0.8333, 0.4253], ["C", 0.5, 1.0, 0.4253], ["C", 0.6667, 0.3333, 0.4253], ["C", 0.8333, 0.6667, 0.4253], ["C", 0.8333, 0.1667, 0.4253], ["Si", 1.0, 0.5, 0.3834], ["Si", 0.1667, 0.8333, 0.3834], ["Si", 0.0, 0.0, 0.3834], ["Si", 0.1667, 0.3333, 0.3834], ["Si", 0.3333, 0.6667, 0.3834], ["Si", 0.3333, 0.1667, 0.3834], ["Si", 0.5, 0.5, 0.3834], ["Si", 0.6667, 0.8333, 0.3834], ["Si", 0.5, 1.0, 0.3834], ["Si", 0.6667, 0.3333, 0.3834], ["Si", 0.8333, 0.6667, 0.3834], ["Si", 0.8333, 0.1667, 0.3834], ["C", 0.1667, 0.6667, 0.3694], ["C", 0.3333, 0.0, 0.3694], ["C", 0.1667, 0.1667, 0.3694], ["C", 0.3333, 0.5, 0.3694], ["C", 0.5, 0.8333, 0.3694], ["C", 0.5, 0.3333, 0.3694], ["C", 0.6667, 0.6667, 0.3694], ["C", 0.8333, 0.0, 0.3694], ["C", 0.6667, 0.1667, 0.3694], ["C", 0.8333, 0.5, 0.3694], ["C", 0.0, 0.8333, 0.3694], ["C", 0.0, 0.3333, 0.3694], ["H", 0.1667, 0.6667, 0.3458], ["H", 0.3333, 0.0, 0.3458], ["H", 0.1667, 0.1667, 0.3458], ["H", 0.3333, 0.5, 0.3458], ["H", 0.5, 0.8333, 0.3458], ["H", 0.5, 0.3333, 0.3458], ["H", 0.6667, 0.6667, 0.3458], ["H", 0.8333, 0.0, 0.3458], ["H", 0.6667, 0.1667, 0.3458], ["H", 0.8333, 0.5, 0.3458], ["H", 0.0, 0.8333, 0.3458], ["H", 0.0, 0.3333, 0.3458], ["Si", 0.0027, 0.5062, 0.999], ["Si", 0.1709, 0.8388, 0.9996], ["Si", 0.0017, 0.0011, 0.0048], ["Si", 0.1673, 0.3344, 0.999], ["Si", 0.3359, 0.6693, 0.9998], ["Si", 0.3343, 0.1674, 0.999], ["Si", 0.5018, 0.5017, 0.9992], ["Si", 0.6714, 0.8364, 0.9992], ["Si", 0.5009, 0.0008, 1.0], ["Si", 0.6695, 0.3367, 0.9998], ["Si", 0.8363, 0.6697, 0.9999], ["Si", 0.8351, 0.17, 0.9982], ["C", 0.1697, 0.6703, 0.0138], ["C", 0.3355, 0.0033, 0.0141], ["C", 0.169, 0.1701, 0.0142], ["C", 0.3342, 0.5004, 0.0133], ["C", 0.5032, 0.8341, 0.0137], ["C", 0.5011, 0.3352, 0.0135], ["C", 0.6685, 0.6683, 0.0135], ["C", 0.8344, 0.0038, 0.0141], ["C", 0.6695, 0.1691, 0.0136], ["C", 0.8361, 0.5036, 0.014], ["C", 0.0016, 0.8341, 0.0148], ["C", 0.0016, 0.3366, 0.0127], ["Si", 0.1673, 0.6673, 0.0554], ["Si", 0.3339, 0.0007, 0.0555], ["Si", 0.1672, 0.1674, 0.056], ["Si", 0.3333, 0.4999, 0.0553], ["Si", 0.5004, 0.8332, 0.0554], ["Si", 0.5001, 0.3335, 0.0553], ["Si", 0.6666, 0.6666, 0.0554], ["Si", 0.8332, 0.0008, 0.0559], ["Si", 0.6674, 0.1672, 0.0552], ["Si", 0.8338, 0.5005, 0.0555], ["Si", 0.0002, 0.8332, 0.0563], ["Si", 0.0001, 0.334, 0.055], ["C", 0.1667, 0.5, 0.0695], ["C", 0.3333, 0.8333, 0.0695], ["C", 0.1667, 1.0, 0.0695], ["C", 0.3333, 0.3333, 0.0695], ["C", 0.5, 0.6667, 0.0695], ["C", 0.5, 0.1667, 0.0695], ["C", 0.6667, 0.5, 0.0695], ["C", 0.8333, 0.8333, 0.0695], ["C", 0.6667, 1.0, 0.0695], ["C", 0.8333, 0.3333, 0.0695], ["C", 0.0, 0.6667, 0.0695], ["C", 0.0, 0.1667, 0.0695], ["Si", 0.1667, 0.5, 0.1114], ["Si", 0.3333, 0.8333, 0.1114], ["Si", 0.1667, 1.0, 0.1114], ["Si", 0.3333, 0.3333, 0.1114], ["Si", 0.5, 0.6667, 0.1114], ["Si", 0.5, 0.1667, 0.1114], ["Si", 0.6667, 0.5, 0.1114], ["Si", 0.8333, 0.8333, 0.1114], ["Si", 0.6667, 1.0, 0.1114], ["Si", 0.8333, 0.3333, 0.1114], ["Si", 0.0, 0.6667, 0.1114], ["Si", 0.0, 0.1667, 0.1114], ["C", 0.1667, 0.6667, 0.1253], ["C", 0.3333, 0.0, 0.1253], ["C", 0.1667, 0.1667, 0.1253], ["C", 0.3333, 0.5, 0.1253], ["C", 0.5, 0.8333, 0.1253], ["C", 0.5, 0.3333, 0.1253], ["C", 0.6667, 0.6667, 0.1253], ["C", 0.8333, 0.0, 0.1253], ["C", 0.6667, 0.1667, 0.1253], ["C", 0.8333, 0.5, 0.1253], ["C", 0.0, 0.8333, 0.1253], ["C", 0.0, 0.3333, 0.1253], ["Si", 0.1667, 0.6667, 0.1671], ["Si", 0.3333, 0.0, 0.1671], ["Si", 0.1667, 0.1667, 0.1671], ["Si", 0.3333, 0.5, 0.1671], ["Si", 0.5, 0.8333, 0.1671], ["Si", 0.5, 0.3333, 0.1671], ["Si", 0.6667, 0.6667, 0.1671], ["Si", 0.8333, 0.0, 0.1671], ["Si", 0.6667, 0.1667, 0.1671], ["Si", 0.8333, 0.5, 0.1671], ["Si", 0.0, 0.8333, 0.1671], ["Si", 0.0, 0.3333, 0.1671], ["C", 1.0, 0.5, 0.1809], ["C", 0.1667, 0.8333, 0.1809], ["C", 0.0, 0.0, 0.1809], ["C", 0.1667, 0.3333, 0.1809], ["C", 0.3333, 0.6667, 0.1809], ["C", 0.3333, 0.1667, 0.1809], ["C", 0.5, 0.5, 0.1809], ["C", 0.6667, 0.8333, 0.1809], ["C", 0.5, 1.0, 0.1809], ["C", 0.6667, 0.3333, 0.1809], ["C", 0.8333, 0.6667, 0.1809], ["C", 0.8333, 0.1667, 0.1809], ["Si", 1.0, 0.5, 0.2228], ["Si", 0.1667, 0.8333, 0.2228], ["Si", 0.0, 0.0, 0.2228], ["Si", 0.1667, 0.3333, 0.2228], ["Si", 0.3333, 0.6667, 0.2228], ["Si", 0.3333, 0.1667, 0.2228], ["Si", 0.5, 0.5, 0.2228], ["Si", 0.6667, 0.8333, 0.2228], ["Si", 0.5, 1.0, 0.2228], ["Si", 0.6667, 0.3333, 0.2228], ["Si", 0.8333, 0.6667, 0.2228], ["Si", 0.8333, 0.1667, 0.2228], ["C", 0.1667, 0.6667, 0.2367], ["C", 0.3333, 0.0, 0.2367], ["C", 0.1667, 0.1667, 0.2367], ["C", 0.3333, 0.5, 0.2367], ["C", 0.5, 0.8333, 0.2367], ["C", 0.5, 0.3333, 0.2367], ["C", 0.6667, 0.6667, 0.2367], ["C", 0.8333, 0.0, 0.2367], ["C", 0.6667, 0.1667, 0.2367], ["C", 0.8333, 0.5, 0.2367], ["C", 0.0, 0.8333, 0.2367], ["C", 0.0, 0.3333, 0.2367], ["H", 0.1667, 0.6667, 0.2604], ["H", 0.3333, 0.0, 0.2604], ["H", 0.1667, 0.1667, 0.2604], ["H", 0.3333, 0.5, 0.2604], ["H", 0.5, 0.8333, 0.2604], ["H", 0.5, 0.3333, 0.2604], ["H", 0.6667, 0.6667, 0.2604], ["H", 0.8333, 0.0, 0.2604], ["H", 0.6667, 0.1667, 0.2604], ["H", 0.8333, 0.5, 0.2604], ["H", 0.0, 0.8333, 0.2604], ["H", 0.0, 0.3333, 0.2604], ["La", 0.0775, 0.6553, 0.8607], ["O", 0.8169, 0.6723, 0.643], ["O", 0.5941, 0.5567, 0.7059], ["Lu", 0.838, 0.9892, 0.6692], ["O", 0.5991, 0.7771, 0.8524], ["O", 0.6597, 0.3439, 0.6445], ["Lu", 0.5419, 0.9553, 0.8633], ["Lu", 0.536, 0.6872, 0.6738], ["O", 0.469, 0.383, 0.8569], ["La", 0.7137, 0.2101, 0.678], ["O", 0.1593, 0.1976, 0.9046], ["O", 0.6885, 0.377, 0.821], ["O", 0.5041, 0.5052, 0.9627], ["O", 0.8271, 0.0183, 0.8959], ["O", 0.5526, 0.2595, 0.7072], ["O", 0.6564, 0.5291, 0.7672], ["O", 0.8786, 0.418, 0.701], ["O", 0.5386, 0.7092, 0.759], ["O", 0.3886, 0.6753, 0.706], ["O", 0.7079, 0.1074, 0.7412], ["Lu", 0.5229, 0.7395, 0.9314], ["O", 0.309, 0.3565, 0.6975], ["O", 0.339, 0.1809, 0.6447], ["O", 0.3372, 0.6626, 0.9634], ["O", 0.4829, 0.9035, 0.7871], ["La", 0.8505, 0.5992, 0.7996], ["Lu", 0.9409, 0.6301, 0.673], ["Lu", 0.8163, 0.8173, 0.8737], ["O", 0.6979, 0.8623, 0.7048], ["La", 0.906, 0.1849, 0.8556], ["O", 0.1809, 0.0174, 0.6979], ["Lu", 0.346, 0.3245, 0.9318], ["O", 0.3747, 0.553, 0.8195], ["O", 0.1319, 0.6794, 0.8029], ["La", 0.6803, 0.1796, 0.7909], ["O", 0.6414, 0.6578, 0.9033], ["La", 0.4473, 0.3497, 0.8049], ["O", 0.8385, 0.5241, 0.9026], ["La", 0.2107, 0.0699, 0.8702], ["O", 0.0113, 0.5203, 0.9631], ["O", 0.6734, 0.1866, 0.8745], ["La", 0.9619, 0.2728, 0.7422], ["O", 0.1274, 0.8076, 0.6422], ["La", 0.9634, 0.0502, 0.9355], ["O", 0.5162, 0.0164, 0.6445], ["Lu", 0.4481, 0.5618, 0.8668], ["Lu", 0.7299, 0.4436, 0.7318], ["O", 0.8437, 0.6737, 0.9638], ["O", 0.8385, 0.1635, 0.9621], ["O", 0.3055, 0.317, 0.7632], ["O", 0.3475, 0.5243, 0.9097], ["La", 0.1213, 0.7088, 0.7438], ["Lu", 0.1709, 0.5114, 0.9352], ["Lu", 0.3824, 0.5085, 0.7364], ["Lu", 0.3012, 0.9371, 0.8028], ["O", 0.1522, 0.6559, 0.9065], ["O", 0.5277, 0.3142, 0.9113], ["La", 0.3086, 0.9154, 0.6756], ["Lu", 0.1633, 0.4837, 0.8023], ["O", 0.1604, 0.8436, 0.9646], ["O", 0.3199, 0.171, 0.9637], ["O", 0.4578, 0.1505, 0.7825], ["O", 0.1767, 0.5047, 0.752], ["O", 0.8325, 0.1537, 0.6419], ["O", 0.1327, 0.927, 0.7724], ["O", 0.6888, 0.8438, 0.9635], ["Lu", 0.029, 0.0324, 0.7994], ["O", 0.9917, 0.4974, 0.6432], ["O", 0.1661, 0.3296, 0.9624], ["O", 0.9802, 0.0062, 0.846], ["O", 0.8154, 0.845, 0.7853], ["O", 0.0094, 0.874, 0.9027], ["O", 0.8899, 0.6699, 0.7231], ["Lu", 0.7394, 0.7391, 0.7401], ["O", 0.0032, 0.0038, 0.6419], ["Lu", 0.0205, 0.7138, 0.932], ["O", 0.859, 0.4168, 0.7657], ["Lu", 0.6707, 0.3894, 0.8693], ["O", 0.5197, 0.9047, 0.9074], ["O", 0.6681, 0.842, 0.6413], ["Lu", 0.6833, 0.5143, 0.9337], ["O", 0.8555, 0.6622, 0.8481], ["O", 0.7079, 0.0346, 0.8263], ["O", 0.4985, 0.5171, 0.642], ["La", 0.3155, 0.1262, 0.739], ["Lu", 0.5003, 0.3717, 0.6737], ["O", 0.2435, 0.1095, 0.8209], ["Lu", 0.1615, 0.171, 0.672], ["O", 0.3464, 0.9134, 0.7298], ["La", 0.635, 0.1495, 0.9298], ["O", 0.0513, 0.4394, 0.8452], ["O", 0.979, 0.1788, 0.6956], ["O", 0.3406, 0.671, 0.6441], ["O", 0.1668, 0.3365, 0.6415], ["O", 0.4993, 0.9962, 0.9648], ["La", 0.1625, 0.493, 0.6775], ["O", 0.1388, 0.6882, 0.694], ["Lu", 0.5257, 0.8845, 0.7378], ["Lu", 0.5992, 0.8021, 0.8042], ["O", 0.0103, 0.2309, 0.7941], ["O", 0.6749, 0.3447, 0.9642], ["O", 0.3234, 0.9133, 0.8506]]}, "structure_after_r2scan": {"lattice_angstrom": [[9.228, 5.328, 0.0], [-9.228, 5.328, 0.0], [0.0, 0.0, 45.211]], "sites_fractional": [["Si", 0.9972, 0.4977, 0.6062], ["Si", 0.1555, 0.8253, 0.6062], ["Si", 0.0001, 0.9984, 0.6048], ["Si", 0.1653, 0.3325, 0.6053], ["Si", 0.3327, 0.6664, 0.6073], ["Si", 0.3336, 0.1674, 0.6072], ["Si", 0.4977, 0.5018, 0.6055], ["Si", 0.6638, 0.8328, 0.6047], ["Si", 0.5017, 0.0015, 0.6077], ["Si", 0.6667, 0.3362, 0.6074], ["Si", 0.828, 0.6685, 0.6069], ["Si", 0.8328, 0.1633, 0.6056], ["C", 0.1652, 0.6641, 0.5926], ["C", 0.3302, 0.9972, 0.5944], ["C", 0.1674, 0.1662, 0.5922], ["C", 0.3314, 0.5004, 0.5921], ["C", 0.4977, 0.8342, 0.5926], ["C", 0.4995, 0.3338, 0.593], ["C", 0.6635, 0.6666, 0.5917], ["C", 0.8326, 0.9982, 0.5916], ["C", 0.6666, 0.1685, 0.5932], ["C", 0.8318, 0.5016, 0.5931], ["C", 0.9955, 0.8314, 0.5915], ["C", 0.9978, 0.3316, 0.5922], ["Si", 0.1667, 0.666, 0.5508], ["Si", 0.3326, 0.9992, 0.5514], ["Si", 0.1672, 0.1665, 0.5505], ["Si", 0.333, 0.5004, 0.5505], ["Si", 0.499, 0.8333, 0.5508], ["Si", 0.5, 0.3333, 0.5508], ["Si", 0.6663, 0.6666, 0.5503], ["Si", 0.8332, 0.9995, 0.5501], ["Si", 0.6666, 0.1672, 0.551], ["Si", 0.8329, 0.5002, 0.551], ["Si", 0.9989, 0.8326, 0.5503], ["Si", 0.9995, 0.3331, 0.5505], ["C", 0.1667, 0.5, 0.5367], ["C", 0.3333, 0.8333, 0.5367], ["C", 0.1667, 1.0, 0.5367], ["C", 0.3333, 0.3333, 0.5367], ["C", 0.5, 0.6667, 0.5367], ["C", 0.5, 0.1667, 0.5367], ["C", 0.6667, 0.5, 0.5367], ["C", 0.8333, 0.8333, 0.5367], ["C", 0.6667, 1.0, 0.5367], ["C", 0.8333, 0.3333, 0.5367], ["C", 0.0, 0.6667, 0.5367], ["C", 0.0, 0.1667, 0.5367], ["Si", 0.1667, 0.5, 0.4948], ["Si", 0.3333, 0.8333, 0.4948], ["Si", 0.1667, 1.0, 0.4948], ["Si", 0.3333, 0.3333, 0.4948], ["Si", 0.5, 0.6667, 0.4948], ["Si", 0.5, 0.1667, 0.4948], ["Si", 0.6667, 0.5, 0.4948], ["Si", 0.8333, 0.8333, 0.4948], ["Si", 0.6667, 1.0, 0.4948], ["Si", 0.8333, 0.3333, 0.4948], ["Si", 0.0, 0.6667, 0.4948], ["Si", 0.0, 0.1667, 0.4948], ["C", 0.1667, 0.6667, 0.4808], ["C", 0.3333, 0.0, 0.4808], ["C", 0.1667, 0.1667, 0.4808], ["C", 0.3333, 0.5, 0.4808], ["C", 0.5, 0.8333, 0.4808], ["C", 0.5, 0.3333, 0.4808], ["C", 0.6667, 0.6667, 0.4808], ["C", 0.8333, 0.0, 0.4808], ["C", 0.6667, 0.1667, 0.4808], ["C", 0.8333, 0.5, 0.4808], ["C", 0.0, 0.8333, 0.4808], ["C", 0.0, 0.3333, 0.4808], ["Si", 0.1667, 0.6667, 0.4391], ["Si", 0.3333, 0.0, 0.4391], ["Si", 0.1667, 0.1667, 0.4391], ["Si", 0.3333, 0.5, 0.4391], ["Si", 0.5, 0.8333, 0.4391], ["Si", 0.5, 0.3333, 0.4391], ["Si", 0.6667, 0.6667, 0.4391], ["Si", 0.8333, 0.0, 0.4391], ["Si", 0.6667, 0.1667, 0.4391], ["Si", 0.8333, 0.5, 0.4391], ["Si", 0.0, 0.8333, 0.4391], ["Si", 0.0, 0.3333, 0.4391], ["C", 1.0, 0.5, 0.4253], ["C", 0.1667, 0.8333, 0.4253], ["C", 0.0, 0.0, 0.4253], ["C", 0.1667, 0.3333, 0.4253], ["C", 0.3333, 0.6667, 0.4253], ["C", 0.3333, 0.1667, 0.4253], ["C", 0.5, 0.5, 0.4253], ["C", 0.6667, 0.8333, 0.4253], ["C", 0.5, 1.0, 0.4253], ["C", 0.6667, 0.3333, 0.4253], ["C", 0.8333, 0.6667, 0.4253], ["C", 0.8333, 0.1667, 0.4253], ["Si", 1.0, 0.5, 0.3834], ["Si", 0.1667, 0.8333, 0.3834], ["Si", 0.0, 0.0, 0.3834], ["Si", 0.1667, 0.3333, 0.3834], ["Si", 0.3333, 0.6667, 0.3834], ["Si", 0.3333, 0.1667, 0.3834], ["Si", 0.5, 0.5, 0.3834], ["Si", 0.6667, 0.8333, 0.3834], ["Si", 0.5, 1.0, 0.3834], ["Si", 0.6667, 0.3333, 0.3834], ["Si", 0.8333, 0.6667, 0.3834], ["Si", 0.8333, 0.1667, 0.3834], ["C", 0.1667, 0.6667, 0.3694], ["C", 0.3333, 0.0, 0.3694], ["C", 0.1667, 0.1667, 0.3694], ["C", 0.3333, 0.5, 0.3694], ["C", 0.5, 0.8333, 0.3694], ["C", 0.5, 0.3333, 0.3694], ["C", 0.6667, 0.6667, 0.3694], ["C", 0.8333, 0.0, 0.3694], ["C", 0.6667, 0.1667, 0.3694], ["C", 0.8333, 0.5, 0.3694], ["C", 0.0, 0.8333, 0.3694], ["C", 0.0, 0.3333, 0.3694], ["H", 0.1667, 0.6667, 0.3458], ["H", 0.3333, 0.0, 0.3458], ["H", 0.1667, 0.1667, 0.3458], ["H", 0.3333, 0.5, 0.3458], ["H", 0.5, 0.8333, 0.3458], ["H", 0.5, 0.3333, 0.3458], ["H", 0.6667, 0.6667, 0.3458], ["H", 0.8333, 0.0, 0.3458], ["H", 0.6667, 0.1667, 0.3458], ["H", 0.8333, 0.5, 0.3458], ["H", 0.0, 0.8333, 0.3458], ["H", 0.0, 0.3333, 0.3458], ["Si", 0.0021, 0.5039, 0.999], ["Si", 0.171, 0.8374, 0.9992], ["Si", 0.0019, 0.9993, 0.0097], ["Si", 0.1664, 0.3323, 0.9991], ["Si", 0.3355, 0.6668, 0.9996], ["Si", 0.3347, 0.164, 0.9993], ["Si", 0.5004, 0.4983, 0.9989], ["Si", 0.6699, 0.8326, 0.999], ["Si", 0.4996, 0.998, 0.9998], ["Si", 0.6686, 0.3327, 0.9998], ["Si", 0.8333, 0.6655, 0.9995], ["Si", 0.8355, 0.169, 0.9978], ["C", 0.1696, 0.6691, 0.0134], ["C", 0.3348, 0.0005, 0.0142], ["C", 0.1687, 0.1679, 0.0143], ["C", 0.3336, 0.4982, 0.0132], ["C", 0.503, 0.8321, 0.0135], ["C", 0.5007, 0.3327, 0.0134], ["C", 0.6673, 0.6656, 0.0132], ["C", 0.8345, 0.0015, 0.0136], ["C", 0.669, 0.1659, 0.0133], ["C", 0.8352, 0.501, 0.0137], ["C", 0.0002, 0.8313, 0.0144], ["C", 0.0011, 0.3347, 0.0126], ["Si", 0.1678, 0.6673, 0.0551], ["Si", 0.3342, 0.0, 0.0554], ["Si", 0.1678, 0.1678, 0.0566], ["Si", 0.3332, 0.4998, 0.0551], ["Si", 0.5, 0.8323, 0.0552], ["Si", 0.5004, 0.3331, 0.0551], ["Si", 0.6658, 0.6655, 0.0552], ["Si", 0.8324, 0.0003, 0.0564], ["Si", 0.6674, 0.167, 0.0551], ["Si", 0.8333, 0.4998, 0.0553], ["Si", 0.9998, 0.8318, 0.0566], ["Si", 0.9998, 0.3341, 0.0549], ["C", 0.1667, 0.5, 0.0695], ["C", 0.3333, 0.8333, 0.0695], ["C", 0.1667, 1.0, 0.0695], ["C", 0.3333, 0.3333, 0.0695], ["C", 0.5, 0.6667, 0.0695], ["C", 0.5, 0.1667, 0.0695], ["C", 0.6667, 0.5, 0.0695], ["C", 0.8333, 0.8333, 0.0695], ["C", 0.6667, 1.0, 0.0695], ["C", 0.8333, 0.3333, 0.0695], ["C", 0.0, 0.6667, 0.0695], ["C", 0.0, 0.1667, 0.0695], ["Si", 0.1667, 0.5, 0.1114], ["Si", 0.3333, 0.8333, 0.1114], ["Si", 0.1667, 1.0, 0.1114], ["Si", 0.3333, 0.3333, 0.1114], ["Si", 0.5, 0.6667, 0.1114], ["Si", 0.5, 0.1667, 0.1114], ["Si", 0.6667, 0.5, 0.1114], ["Si", 0.8333, 0.8333, 0.1114], ["Si", 0.6667, 1.0, 0.1114], ["Si", 0.8333, 0.3333, 0.1114], ["Si", 0.0, 0.6667, 0.1114], ["Si", 0.0, 0.1667, 0.1114], ["C", 0.1667, 0.6667, 0.1253], ["C", 0.3333, 0.0, 0.1253], ["C", 0.1667, 0.1667, 0.1253], ["C", 0.3333, 0.5, 0.1253], ["C", 0.5, 0.8333, 0.1253], ["C", 0.5, 0.3333, 0.1253], ["C", 0.6667, 0.6667, 0.1253], ["C", 0.8333, 0.0, 0.1253], ["C", 0.6667, 0.1667, 0.1253], ["C", 0.8333, 0.5, 0.1253], ["C", 0.0, 0.8333, 0.1253], ["C", 0.0, 0.3333, 0.1253], ["Si", 0.1667, 0.6667, 0.1671], ["Si", 0.3333, 0.0, 0.1671], ["Si", 0.1667, 0.1667, 0.1671], ["Si", 0.3333, 0.5, 0.1671], ["Si", 0.5, 0.8333, 0.1671], ["Si", 0.5, 0.3333, 0.1671], ["Si", 0.6667, 0.6667, 0.1671], ["Si", 0.8333, 0.0, 0.1671], ["Si", 0.6667, 0.1667, 0.1671], ["Si", 0.8333, 0.5, 0.1671], ["Si", 0.0, 0.8333, 0.1671], ["Si", 0.0, 0.3333, 0.1671], ["C", 1.0, 0.5, 0.1809], ["C", 0.1667, 0.8333, 0.1809], ["C", 0.0, 0.0, 0.1809], ["C", 0.1667, 0.3333, 0.1809], ["C", 0.3333, 0.6667, 0.1809], ["C", 0.3333, 0.1667, 0.1809], ["C", 0.5, 0.5, 0.1809], ["C", 0.6667, 0.8333, 0.1809], ["C", 0.5, 1.0, 0.1809], ["C", 0.6667, 0.3333, 0.1809], ["C", 0.8333, 0.6667, 0.1809], ["C", 0.8333, 0.1667, 0.1809], ["Si", 1.0, 0.5, 0.2228], ["Si", 0.1667, 0.8333, 0.2228], ["Si", 0.0, 0.0, 0.2228], ["Si", 0.1667, 0.3333, 0.2228], ["Si", 0.3333, 0.6667, 0.2228], ["Si", 0.3333, 0.1667, 0.2228], ["Si", 0.5, 0.5, 0.2228], ["Si", 0.6667, 0.8333, 0.2228], ["Si", 0.5, 1.0, 0.2228], ["Si", 0.6667, 0.3333, 0.2228], ["Si", 0.8333, 0.6667, 0.2228], ["Si", 0.8333, 0.1667, 0.2228], ["C", 0.1667, 0.6667, 0.2367], ["C", 0.3333, 0.0, 0.2367], ["C", 0.1667, 0.1667, 0.2367], ["C", 0.3333, 0.5, 0.2367], ["C", 0.5, 0.8333, 0.2367], ["C", 0.5, 0.3333, 0.2367], ["C", 0.6667, 0.6667, 0.2367], ["C", 0.8333, 0.0, 0.2367], ["C", 0.6667, 0.1667, 0.2367], ["C", 0.8333, 0.5, 0.2367], ["C", 0.0, 0.8333, 0.2367], ["C", 0.0, 0.3333, 0.2367], ["H", 0.1667, 0.6667, 0.2604], ["H", 0.3333, 0.0, 0.2604], ["H", 0.1667, 0.1667, 0.2604], ["H", 0.3333, 0.5, 0.2604], ["H", 0.5, 0.8333, 0.2604], ["H", 0.5, 0.3333, 0.2604], ["H", 0.6667, 0.6667, 0.2604], ["H", 0.8333, 0.0, 0.2604], ["H", 0.6667, 0.1667, 0.2604], ["H", 0.8333, 0.5, 0.2604], ["H", 0.0, 0.8333, 0.2604], ["H", 0.0, 0.3333, 0.2604], ["La", 0.0729, 0.636, 0.861], ["O", 0.8184, 0.6726, 0.6428], ["O", 0.5953, 0.5465, 0.7051], ["Lu", 0.8372, 0.9769, 0.6685], ["O", 0.5969, 0.7612, 0.8522], ["O", 0.664, 0.3411, 0.6445], ["Lu", 0.5376, 0.9393, 0.8634], ["Lu", 0.5332, 0.6775, 0.6735], ["O", 0.4714, 0.3742, 0.8563], ["La", 0.7078, 0.194, 0.6778], ["O", 0.1533, 0.1774, 0.905], ["O", 0.6842, 0.357, 0.8206], ["O", 0.5019, 0.4995, 0.9622], ["O", 0.8296, 0.0012, 0.8966], ["O", 0.5487, 0.2463, 0.7067], ["O", 0.6489, 0.5075, 0.7669], ["O", 0.8764, 0.4027, 0.7004], ["O", 0.5357, 0.6915, 0.7587], ["O", 0.3844, 0.6618, 0.706], ["O", 0.7038, 0.0924, 0.7404], ["Lu", 0.5221, 0.7259, 0.9317], ["O", 0.3089, 0.348, 0.6969], ["O", 0.3392, 0.1769, 0.6441], ["O", 0.3372, 0.6577, 0.9632], ["O", 0.4779, 0.8843, 0.7864], ["La", 0.8456, 0.58, 0.7992], ["Lu", 0.9341, 0.6153, 0.672], ["Lu", 0.8125, 0.7962, 0.8733], ["O", 0.6958, 0.8505, 0.7046], ["La", 0.903, 0.1661, 0.8549], ["O", 0.1796, 0.0076, 0.6973], ["Lu", 0.3405, 0.3113, 0.9317], ["O", 0.3715, 0.5369, 0.819], ["O", 0.1273, 0.6607, 0.8026], ["La", 0.6769, 0.1629, 0.7909], ["O", 0.6378, 0.644, 0.9032], ["La", 0.442, 0.3307, 0.8049], ["O", 0.836, 0.5087, 0.9035], ["La", 0.2038, 0.0464, 0.8707], ["O", 0.0109, 0.5164, 0.9629], ["O", 0.6726, 0.1712, 0.8745], ["La", 0.9582, 0.255, 0.7418], ["O", 0.1243, 0.801, 0.6418], ["La", 0.9553, 0.0289, 0.9356], ["O", 0.5128, 0.0109, 0.6442], ["Lu", 0.4447, 0.5471, 0.8669], ["Lu", 0.7278, 0.4257, 0.7316], ["O", 0.8409, 0.6698, 0.9632], ["O", 0.8396, 0.1581, 0.9616], ["O", 0.2978, 0.2974, 0.763], ["O", 0.3424, 0.5091, 0.9097], ["La", 0.1189, 0.6939, 0.7433], ["Lu", 0.1704, 0.501, 0.9361], ["Lu", 0.3788, 0.4914, 0.7365], ["Lu", 0.297, 0.918, 0.8028], ["O", 0.15, 0.642, 0.9066], ["O", 0.5231, 0.3017, 0.9111], ["La", 0.3047, 0.9008, 0.6749], ["Lu", 0.1591, 0.4661, 0.8019], ["O", 0.1552, 0.8433, 0.9642], ["O", 0.3167, 0.1632, 0.9641], ["O", 0.4532, 0.1318, 0.7826], ["O", 0.1721, 0.4867, 0.7514], ["O", 0.8309, 0.1463, 0.6418], ["O", 0.1311, 0.9086, 0.772], ["O", 0.69, 0.8415, 0.9632], ["Lu", 0.0265, 0.0147, 0.799], ["O", 0.9924, 0.4919, 0.6426], ["O", 0.1654, 0.3221, 0.9626], ["O", 0.9725, 0.9829, 0.8451], ["O", 0.812, 0.8256, 0.7849], ["O", 0.0076, 0.8525, 0.9011], ["O", 0.8866, 0.6531, 0.7238], ["Lu", 0.7356, 0.7226, 0.7394], ["O", 0.0042, 0.9999, 0.6413], ["Lu", 0.0193, 0.6995, 0.9325], ["O", 0.8564, 0.3988, 0.7656], ["Lu", 0.6702, 0.3772, 0.8691], ["O", 0.5196, 0.8906, 0.9073], ["O", 0.6631, 0.8359, 0.6411], ["Lu", 0.6796, 0.5009, 0.9339], ["O", 0.8454, 0.6352, 0.8484], ["O", 0.7035, 0.0156, 0.8261], ["O", 0.4985, 0.5102, 0.6418], ["La", 0.3162, 0.1109, 0.7384], ["Lu", 0.502, 0.3636, 0.6731], ["O", 0.2385, 0.0882, 0.8213], ["Lu", 0.1623, 0.1629, 0.6716], ["O", 0.346, 0.9001, 0.7286], ["La", 0.6343, 0.1384, 0.93], ["O", 0.0452, 0.4196, 0.8445], ["O", 0.9775, 0.1679, 0.695], ["O", 0.3386, 0.6661, 0.6441], ["O", 0.1651, 0.3294, 0.6413], ["O", 0.4945, 0.9906, 0.9646], ["La", 0.1587, 0.4808, 0.6774], ["O", 0.1319, 0.6762, 0.6935], ["Lu", 0.5221, 0.8678, 0.7377], ["Lu", 0.595, 0.7838, 0.804], ["O", 0.0057, 0.2117, 0.7943], ["O", 0.6739, 0.3361, 0.964], ["O", 0.3176, 0.8915, 0.8506]]}, "definitions": "The barrier for holes is the channel's valence edge less the insulator's, and that for electrons is the insulator's conduction edge less the channel's. By our own rule, the glass's valence edge passes over one filled level for every 20 anions, which in oxides usually puts it 0.2 to 0.7 eV under the highest, and with nitrogen can put it further. Its conduction edge passes over up to as many empty levels that are spread over fewer than ten atoms.", "notes_on_the_results": {"caveats": ["Half or more of this design's stacks partly crystallised, so its mean barriers aren't those of a wholly amorphous insulator."]}, "run_times": ["r²SCAN and HSE06 on the channel's crystal (8 atoms): 8 s on 16 vCPUs (Intel Xeon).", "melt, quench and vibrations of the glass with PET-MAD, 6 runs (95 atoms): 1,425 to 1,650 s each on 4 vCPUs (AMD EPYC).", "r²SCAN relaxation of the glass in the DFT code, 6 runs (95 atoms): 229 to 767 s each on 16 vCPUs (AMD EPYC, Intel Xeon).", "levels of the glass in the DFT code, once with HSE06 and twice with dielectric-dependent PBE0, 6 runs (95 atoms): 422 to 898 s each on 16 vCPUs (AMD EPYC).", "melt and quench of the insulator on the channel with PET-MAD, 10 runs (270 atoms): 1,257 to 2,794 s each on 16 vCPUs (AMD EPYC).", "r²SCAN relaxation of the stack in the DFT code, 10 runs (366 atoms): 261 to 1,275 s each on 16 vCPUs (AMD EPYC, Intel Xeon)."]}